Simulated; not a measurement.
{"formula": "Ba3FeS5", "space_group": "Pnma", "property": "Raman spectrum", "method": {"name": "harmonic modes at Γ, from force constants by displacements in r²SCAN+rVV10", "program": "The DFT code, with our own scripts for the modes and their symmetries", "known_error": "In our tests on 8 metals, half of 23 measured Raman lines were met within 2.1%, but three were 13 to 15% off."}, "notes": ["Only a few kinds of bond are examined in naming a mode's motion, so it may also stretch others.", "The lines' areas aren't calculated.", "Scattering by magnons is left out.", "The k-points can move a metal's low modes far: in our tests a denser mesh raised one by half in one metal, and made a large imaginary one real in another.", "Wavevectors q are in the reciprocal axes of the conventional cell.", "The remaining notes are on the crystal's structure and ground state.", "Without a U, r²SCAN+rVV10 can turn an insulating sulfide or selenide with moments into a metal, as r²SCAN did GaV₄S₈ in our tests, though most such metals had no gap in HSE06 either.", "r²SCAN+rVV10 can give a metal moments that are too large, or that the real one lacks, and can choose the wrong order."], "caution": "Some of these results are doubtful; see the notes after them.", "values": {"lines_allowed_by_symmetry": 54, "strongest_line_cm-1": null, "strongest_line_percent_of_area": null, "strongest_line_efficiency_1e-9_per_cm_per_sr": null, "total_efficiency_1e-9_per_cm_per_sr": null, "lines": [{"frequency_cm-1": 40, "symmetry": "Ag", "kinetic_energy_and_motion": "Ba 81%, S 17%"}, {"frequency_cm-1": 41, "symmetry": "B2g", "kinetic_energy_and_motion": "Ba 68%, S 29%"}, {"frequency_cm-1": 44, "symmetry": "B3g", "kinetic_energy_and_motion": "Ba 57%, S 33%"}, {"frequency_cm-1": 54, "symmetry": "B1g", "kinetic_energy_and_motion": "Ba 88%"}, {"frequency_cm-1": 60, "symmetry": "B3g", "kinetic_energy_and_motion": "Ba 80%, S 20%"}, {"frequency_cm-1": 64, "symmetry": "B2g", "kinetic_energy_and_motion": "Ba 66%, S 24%"}, {"frequency_cm-1": 65, "symmetry": "Ag", "kinetic_energy_and_motion": "Ba 70%, S 21%"}, {"frequency_cm-1": 69, "symmetry": "B1g", "kinetic_energy_and_motion": "Ba 82%"}, {"frequency_cm-1": 71, "symmetry": "Ag", "kinetic_energy_and_motion": "Ba 65%, S 22%"}, {"frequency_cm-1": 75, "symmetry": "B3g", "kinetic_energy_and_motion": "Ba 92%"}, {"frequency_cm-1": 77, "symmetry": "B1g", "kinetic_energy_and_motion": "Ba 99%"}, {"frequency_cm-1": 77, "symmetry": "Ag", "kinetic_energy_and_motion": "Ba 83%"}, {"frequency_cm-1": 78, "symmetry": "B2g", "kinetic_energy_and_motion": "Ba 85%"}, {"frequency_cm-1": 79, "symmetry": "Ag", "kinetic_energy_and_motion": "Ba 94%"}, {"frequency_cm-1": 81, "symmetry": "B2g", "kinetic_energy_and_motion": "Ba 95%"}, {"frequency_cm-1": 88, "symmetry": "B2g", "kinetic_energy_and_motion": "Ba 85%"}, {"frequency_cm-1": 89, "symmetry": "B1g", "kinetic_energy_and_motion": "Ba 78%"}, {"frequency_cm-1": 94, "symmetry": "B3g", "kinetic_energy_and_motion": "Ba 88%"}, {"frequency_cm-1": 115, "symmetry": "Ag", "kinetic_energy_and_motion": "Ba 43%, S 41%, Fe 16%"}, {"frequency_cm-1": 117, "symmetry": "B3g", "kinetic_energy_and_motion": "S 79%, Ba 21%; turns FeS₄ groups"}, {"frequency_cm-1": 120, "symmetry": "B2g", "kinetic_energy_and_motion": "S 44%, Ba 34%, Fe 22%; shifts FeS₄ groups"}, {"frequency_cm-1": 123, "symmetry": "B1g", "kinetic_energy_and_motion": "S 90%; turns FeS₄ groups"}, {"frequency_cm-1": 126, "symmetry": "B3g", "kinetic_energy_and_motion": "S 77%, Ba 22%; turns FeS₄ groups"}, {"frequency_cm-1": 128, "symmetry": "Ag", "kinetic_energy_and_motion": "S 70%, Fe 16%"}, {"frequency_cm-1": 131, "symmetry": "B1g", "kinetic_energy_and_motion": "S 83%; turns FeS₄ groups"}, {"frequency_cm-1": 135, "symmetry": "B2g", "kinetic_energy_and_motion": "S 80%, Ba 17%; turns FeS₄ groups"}, {"frequency_cm-1": 139, "symmetry": "Ag", "kinetic_energy_and_motion": "S 57%, Ba 23%, Fe 21%"}, {"frequency_cm-1": 139, "symmetry": "B3g", "kinetic_energy_and_motion": "S 81%, Ba 18%"}, {"frequency_cm-1": 139, "symmetry": "B2g", "kinetic_energy_and_motion": "S 46%, Fe 28%, Ba 26%"}, {"frequency_cm-1": 141, "symmetry": "B1g", "kinetic_energy_and_motion": "S 85%"}, {"frequency_cm-1": 141, "symmetry": "Ag", "kinetic_energy_and_motion": "S 94%"}, {"frequency_cm-1": 147, "symmetry": "B2g", "kinetic_energy_and_motion": "S 84%"}, {"frequency_cm-1": 153, "symmetry": "B2g", "kinetic_energy_and_motion": "S 80%; bends FeS₄ groups"}, {"frequency_cm-1": 156, "symmetry": "Ag", "kinetic_energy_and_motion": "S 86%"}, {"frequency_cm-1": 157, "symmetry": "B3g", "kinetic_energy_and_motion": "S 60%, Fe 24%, Ba 16%"}, {"frequency_cm-1": 159, "symmetry": "B1g", "kinetic_energy_and_motion": "S 66%, Fe 28%"}, {"frequency_cm-1": 166, "symmetry": "Ag", "kinetic_energy_and_motion": "S 86%; bends FeS₄ groups"}, {"frequency_cm-1": 170, "symmetry": "B2g", "kinetic_energy_and_motion": "S 91%"}, {"frequency_cm-1": 172, "symmetry": "B1g", "kinetic_energy_and_motion": "S 91%; bends FeS₄ groups"}, {"frequency_cm-1": 177, "symmetry": "B2g", "kinetic_energy_and_motion": "S 84%; bends FeS₄ groups"}, {"frequency_cm-1": 178, "symmetry": "B3g", "kinetic_energy_and_motion": "S 88%; bends FeS₄ groups"}, {"frequency_cm-1": 183, "symmetry": "Ag", "kinetic_energy_and_motion": "S 87%; bends FeS₄ groups"}, {"frequency_cm-1": 188, "symmetry": "Ag", "kinetic_energy_and_motion": "S 76%, Fe 20%; bends FeS₄ groups"}, {"frequency_cm-1": 195, "symmetry": "B2g", "kinetic_energy_and_motion": "S 91%; bends FeS₄ groups"}, {"frequency_cm-1": 199, "symmetry": "B3g", "kinetic_energy_and_motion": "S 88%; bends FeS₄ groups"}, {"frequency_cm-1": 204, "symmetry": "B1g", "kinetic_energy_and_motion": "S 88%; bends FeS₄ groups"}, {"frequency_cm-1": 327, "symmetry": "B2g", "kinetic_energy_and_motion": "S 96%; stretches Fe–S symmetrically"}, {"frequency_cm-1": 346, "symmetry": "Ag", "kinetic_energy_and_motion": "S 94%; stretches Fe–S symmetrically"}, {"frequency_cm-1": 383, "symmetry": "Ag", "kinetic_energy_and_motion": "S 64%, Fe 36%; stretches Fe–S antisymmetrically"}, {"frequency_cm-1": 384, "symmetry": "B2g", "kinetic_energy_and_motion": "S 61%, Fe 39%; stretches Fe–S antisymmetrically"}, {"frequency_cm-1": 388, "symmetry": "Ag", "kinetic_energy_and_motion": "S 66%, Fe 33%; stretches Fe–S antisymmetrically"}, {"frequency_cm-1": 399, "symmetry": "B2g", "kinetic_energy_and_motion": "S 67%, Fe 33%; stretches Fe–S antisymmetrically"}, {"frequency_cm-1": 412, "symmetry": "B3g", "kinetic_energy_and_motion": "S 59%, Fe 41%; stretches Fe–S antisymmetrically"}, {"frequency_cm-1": 412, "symmetry": "B1g", "kinetic_energy_and_motion": "S 59%, Fe 41%; stretches Fe–S antisymmetrically"}], "optical_modes_by_where_symmetry_allows_them": {"Raman": "16Ag + 11B1g + 16B2g + 11B3g", "infrared": "15B1u + 10B2u + 15B3u", "neither Raman nor infrared": "11Au"}}, "structure": {"cell": {"a": 11.798, "b": 9.639, "c": 8.462}, "sites": [["Ba", "4c", 0.0205, 0.25, 0.0981], ["Ba", "8d", 0.1797, 0.0177, 0.5838], ["Fe", "4c", 0.4056, 0.25, 0.8082], ["S", "4c", 0.2229, 0.25, 0.8599], ["S", "4c", 0.2597, 0.25, 0.3216], ["S", "4c", 0.5019, 0.25, 0.0272], ["S", "8d", 0.0538, 0.5543, 0.1907]], "relaxed_in": "r²SCAN+rVV10", "starting_structure": "a calculated one from the Materials Project"}, "ground_state": {"method": "r²SCAN+rVV10", "program": "dft", "energy_above_hull_meV_per_atom": 16, "magnetic_order": "ferromagnetic"}, "notes_on_the_results": {"notes": ["In r²SCAN+rVV10 the crystal has no gap, so any laser would be in resonance.", "Its harmonic spectrum, by frozen waves, leaves it unsettled whether any mode is imaginary. The lowest came out at 10i cm⁻¹ at q = (0, 0, 1/3).", "The remaining notes are on the crystal's structure and ground state.", "Learned potentials relaxed some other structures of this formula and put them higher, and DFT didn't calculate them, so one may still be lower.", "The ground state's Fermi level lies about 0.5 eV below a gap of about 0.6 eV, with 4 holes between them for every 36 atoms."]}, "run_times": {"this_property": ["r²SCAN+rVV10 finite-difference Γ-point phonons with their ground state (36 atoms, 96 k-points, spin-polarised): 6.1 h on 16 vCPUs (Intel Xeon)."]}}